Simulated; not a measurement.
{"formula": "PdV2Se4S2", "space_group": "C2/m", "property": "band gap", "method": {"name": "HSE06, without phonons or spin–orbit coupling", "program": "dft", "known_error": "In our tests HSE06 closed several narrow gaps, of up to 0.3 eV, and an optical one of 0.75 eV. A zero can also be false where the real crystal has a lower symmetry."}, "notes": ["The calculation keeps the crystal's symmetry, so it could miss a gap that needs orbitals or charges to order, or atoms to pair."], "structure": {"cell": {"a": 12.196, "b": 3.164, "c": 9.87, "beta": 114.27}, "sites": [["Pd", "2a", 0, 0, 0], ["V", "4i", 0.3267, 0, 0.7132], ["Se", "4i", 0.0047, 0, 0.2504], ["Se", "4i", 0.3344, 0, 0.4519], ["S", "4i", 0.2077, 0, 0.1316]], "relaxed_in": "r²SCAN+rVV10", "starting_structure": "a calculated one from the Open Quantum Materials Database"}, "values": {"band_gap_eV": 0.0}, "ground_state": {"method": "r²SCAN+rVV10", "program": "dft", "energy_above_hull_meV_per_atom": 87, "band_gap_eV": 0.0, "magnetic_order": "none"}, "notes_on_the_results": {"notes": ["The valence and conduction bands overlap, by at least 0.37 eV."]}, "run_times": {"this_property": ["HSE06 single point with band energies (9 atoms, 108 k-points, bands at 12 k-points): 42 s on 16 vCPUs (AMD EPYC).", "HSE06 single point (9 atoms, 108 k-points): 19 s on 16 vCPUs (AMD EPYC).", "Together these used 16 vCPU-minutes."]}}